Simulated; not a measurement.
{"step": "AlH(CH3)2* → Al(CH3)2* + H*", "covered_by": "O*, 18 in the cell, or 16.7 a nm²", "face": "RuAl(100)", "about": "Part of a network of reactions for the thermal atomic layer deposition of RuAl on itself. The slab was cut from the crystal at rev-vdW-DF2's lattice (a = 2.993 Å), and is 8.8 Å thick, with its lowest 57% of atoms held and Al outermost. In rev-vdW-DF2 it had the lowest surface energy of 8 endings of 5 low-index faces that aren't polar, each in its smallest cell, at chemical potentials midway between those of the film's equilibria with its two neighbouring solids. In rev-vdW-DF2's tests of this slab with Cl, CO and an adatom, a finer k-mesh than the energies' moved an energy of adsorption by up to 0.02 eV (0.9%), a wider cell (where the site was the same) by 0.02 eV (0.9%), and more held layers by 0.02 eV (1.2%), where the percentages are of those energies' mean size.", "method": "Plane-wave PAW DFT in our DFT code. rev-vdW-DF2 made the structures and vibrations, from starts that learned potentials proposed, and r²SCAN+rVV10, optB88-vdW and RPBE are single points on those structures. optB88-vdW is close kin to rev-vdW-DF2, so their agreement shows little. RPBE has no dispersion, so it binds large fragments too weakly, to the slab and to each other. A star marks what is adsorbed. Energies are electronic, with no zero-point energy unless they say so. PET-MAD ran with D3 dispersion. The slab is Al48Ru36, with its lowest 48 atoms held, in a cell of 1.07 nm² by 27.5 Å, with a dipole correction. Its k-mesh is 2×2 shifted for structures and 3×3 for energies, which are extrapolated from a Gaussian smearing of 0.2 eV. Each energy had a search for lower electronic states. rev-vdW-DF2's also tested for a magnet, and the other methods have spin only where it found one. In a bond or a structure the slab's atoms are marked (s) and the layer's (l), and z is from the slab's highest atom under the layer alone. Atoms count as bonded within 1.22 times the sum of their covalent radii plus 0.1 Å, and hollows of different stacking aren't told apart. Wavenumbers are with the slab held still, so by the reduced mass the stretch of a bond to one of its atoms is too low, by up to about half where that atom is much the lighter. The layer is held still too, so the stretch of a heavy atom's bond to one of its light atoms can be several times too low. The layer's copies are spectators, and whatever the equation names is added to them. Every structure has that same count, which stay whole on the slab but are arranged anew, and its energy is taken against the layer alone, as its own search arranged it, which needn't be the lowest way. What is added can squeeze the spectators into the rest of a small cell, which can cost more than on a wide face at this coverage. Only a metal atom that is added, bare or in a complex, may bond to spectators, and not if one of its ligands is their like. Any other bond to one counts as another species, and so as another step. Whether such a layer would form, or last at a process's temperature, isn't tested here. Each reactant and product is at its lowest found, in a cell of its own with the whole layer. But AlH(CH3)2* was sought by landing the free molecule, so a lower form may lie behind a barrier. A path may pass through such a form, and the values still count from the given one.", "the_layer_alone_in_rev-vdW-DF2": {"copies_by_their_bonds": {"O to 2 Al and 2 Ru": 6, "O to 2 Al": 6, "O to 3 Al and 1 Ru": 6}, "copies_under_a_slab_atom": 6, "it_rebuilds_the_face": "It moves atoms of the slab by up to about 1.1 Å."}, "search": "The learned potential PET-MAD began 18 scans and 40 guesses with the bonds half made, tried tops in 64 further arrangements of the spectators, and refined the lowest. DFT tried 1 of its lowest paths, and a lower one may exist. Moves between sites, of the spectators too, are taken to be faster than the step.", "known_errors": ["Against 15 barriers of small molecules on Ru, Rh, Ir and NiAl, derived from measurements (three are those of functionals that match molecular beams, one of them RPBE), the mean absolute error was 0.41 eV (46% of the mean size) in rev-vdW-DF2, 0.50 (55%) in r²SCAN+rVV10, 0.35 (39%) in optB88-vdW and 0.16 (18%) in RPBE. On average rev-vdW-DF2 put the 7 from the gas 0.56 eV (77%) too low, the 5 splittings on the surface 0.29 eV (31%) too low and the 3 recombinations 0.28 eV (22%) too high. In rev-vdW-DF2, 29 differences between them of over 0.2 eV (0.87 on average) were 58% off, and 86% had the right sign. So rev-vdW-DF2 missed our pass mark (0.2 eV and 25%, with differences under 50% off and 85% right in sign). RPBE met it. Trends between faces are barely tested. No measured case had a halogen, a precursor or a large ligand, or was on Mo or a silicide.", "In all 26 whole reactions that were checked against tabulated enthalpies (of metal halides, carbonyls and RuO₄), all four methods put the way from the gaseous precursor to the film too far uphill, by a mean 1.6 to 1.9 eV a molecule (47% to 57% of the mean size). Their spread doesn't show this error, and how it's shared among the steps is unknown.", "That check is of clean faces. Among spectators only two values were checked, water's binding among O on Ru and CO's barrier to burning among O on Rh (with 0.44 of a layer, against the measured 0.5), and the mean absolute error was 0.18 eV (20% of the mean size) in rev-vdW-DF2, 0.33 (37%) in r²SCAN+rVV10, 0.18 (21%) in optB88-vdW and 0.27 (30%) in RPBE. These are too few for a pass.", "A lower arrangement may exist. A fragment that is no step's reactant has seldom had such a start.", "Of 161 random states and tops on covered faces, a search twice as long from another seed found one lower by over 0.1 eV for 29 (18%), by 1.12 eV at most, and only a higher one for 25. It found one for 1 of the 2 that had none.", "In 14 random cases with no spin in the narrower cells, VASP's r²SCAN+rVV10 gave the saddles' heights over their two ends within 0.008 eV of this program's on average (1.0% of their mean size), and 0.04 eV at worst."], "outcome": "On the lowest proposed path DFT couldn't converge this step's saddle, so the barrier is only an estimate, which may be too high or too low. The top is no stationary point: DFT relaxed it with its reacting coordinates held where PET-MAD's path was highest, and with springs on any other bond within the adsorbate that was about to part. ", "top_above_the_free_molecule_eV": {"clean": {"rev-vdW-DF2": -0.91, "r²SCAN+rVV10": -0.96, "optB88-vdW": -0.92, "RPBE": -0.28}}, "top_above_the_products_eV": {"clean": {"rev-vdW-DF2": 0.23, "r²SCAN+rVV10": 0.22, "optB88-vdW": 0.24, "RPBE": 0.24}}, "in_rev-vdW-DF2": {"apart": {"Al(CH3)2*": "Al to 2 Al; Al to a spectator's O (×2)", "H*": "H to 2 Ru"}, "at_the_top": {"bonds_to_the_slab_Å": {"Al1–Al(s)": [2.72], "H10–Al(s)": [1.7]}, "own_bonds_Å": {"Al1–C2": 1.97, "Al1–C6": 1.98, "Al1–H10": 1.85}, "bader_charge_e": 0.1, "bader_charges_e": {"Al1": 2.34, "C2": -0.69, "C6": -0.71}, "work_function_eV": {"the_layer_alone": 5.42, "with_it": 5.49}, "wavenumbers_cm-1": "41i 79 85 103 120 136 203 221 311 555 581 590 658 662 701 872 1181 1197 1202 1395 1398 1406 1415 1491 2916 2920 2981 2987 3002 3014", "to_the_nearest_spectators_Å": ["Al1–O(l) 1.87", "H7–O(l) 2.27", "H10–O(l) 2.53"], "structure_Å": "Al1 0.00 0.00 2.75; C2 -0.21 0.93 4.47; H3 -0.01 2.01 4.39; H4 0.45 0.52 5.25; H5 -1.24 0.83 4.84; C6 0.28 -1.94 3.02; H7 0.60 -2.63 2.23; H8 1.07 -2.01 3.79; H9 -0.63 -2.37 3.47; H10 -1.03 1.30 1.94; Al(s) 0.05 1.83 0.74; O(l) 1.26 0.69 1.56; O(l) 0.81 -3.19 0.04; O(l) -0.58 3.55 0.87"}}, "notes": ["In rev-vdW-DF2 the top's layer and slab, relaxed by themselves, lie 2.98 eV below the layer against which the reactant is taken, so no energy or rate is taken from the reactant's state.", "Al(CH3)2* is bound differently on the clean face (Al to 4 Al and 1 Ru; C to 1 Al), so the two faces' values are of unlike states."], "doubts": ["Some of these results are doubtful; see the notes after them."], "notes_on_the_results": {"doubts": ["Al(CH3)2*, with the layer, moves an atom of the slab by about 1.7 Å, so it doesn't simply lie on the face as that was cut.", "In rev-vdW-DF2 1 of 5 starts of Al(CH3)2* didn't stay as they were. The lowest of those moved an atom of the surface by 2.7 Å, 0.16 eV below the given state, which may be short-lived.", "H*, with the layer, moves an atom of the slab by about 1.76 Å, so it doesn't simply lie on the face as that was cut."]}, "run_times": ["a search for a fragment's layers with the learned potential PET-MAD (109 atoms): 3,048 s on 16 vCPUs (AMD EPYC).", "anneals by molecular dynamics, and relaxations with a learned potential, and not DFT (102 atoms): 70 s on one shared H100.", "relaxations with a learned potential, and not DFT (102 atoms): 1 s on one shared H100.", "rev-vdW-DF2 relaxation of a slab in our DFT code, 2 runs (102 atoms): 47 to 67 s each on 16 vCPUs (AMD EPYC).", "rev-vdW-DF2 single point on a slab in our DFT code, with a search for lower electronic states, 6 runs (102 to 112 atoms): 36 to 953 s each on 16 vCPUs (AMD EPYC, Intel Xeon).", "a search for a fragment's poses with the learned potential PET-MAD (94 atoms): 849 s on 16 vCPUs (AMD EPYC).", "a search for a step's saddles with the learned potential PET-MAD, 2 runs (94 to 112 atoms): 1,784 to 1,930 s each on 16 vCPUs (AMD EPYC).", "a search for a fragment's poses among spectators with the learned potential PET-MAD (112 atoms): 2,303 s on 16 vCPUs (Intel Xeon).", "rev-vdW-DF2 search for a saddle and its ends in our DFT code, with the learned potential PET-MAD choosing the steps (112 atoms): 710 s on 16 vCPUs (AMD EPYC).", "r²SCAN+rVV10 single point on a slab in our DFT code, with a search for lower electronic states, 3 runs (102 to 112 atoms): 108 to 321 s each on 16 vCPUs (AMD EPYC, Intel Xeon).", "optB88-vdW single point on a slab in our DFT code, with a search for lower electronic states, 3 runs (102 to 112 atoms): 43 to 73 s each on 16 vCPUs (AMD EPYC, Intel Xeon).", "RPBE single point on a slab in our DFT code, with a search for lower electronic states, 3 runs (102 to 112 atoms): 37 to 57 s each on 16 vCPUs (AMD EPYC).", "rev-vdW-DF2 force constants of an adsorbate by finite differences in our DFT code, 2 runs (112 atoms): 370 to 524 s each on 16 vCPUs (AMD EPYC, Intel Xeon)."]}